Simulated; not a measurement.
{"property": "capture of carriers at a defect's level", "host": "β-Si₃N₄", "formula": "Si3N4", "space_group": "P6_3/m", "defect": "an interstitial Ir", "symbol": "Ir_i", "level": "(0/-1)", "series": ["Capture at the levels of Ir_i in β-Si₃N₄", "Capture at the (0/-1) level of Ir_i in β-Si₃N₄, alone and with a neighbouring defect", "Capture at the (0/-1) level of interstitials in β-Si₃N₄", "Capture at the (0/-1) level of interstitial Ir, in several hosts"], "method": "Every value is calculated by DFT, and not measured, in our plane-wave PAW DFT code. Each is under its method's name: the screened hybrid HSE06; DD-r²SCAN, which is r²SCAN with a share of 1/ε∞ = 0.248 of unscreened exact exchange; the middle-range hybrid HISS; or plain r²SCAN, whose gap is too narrow. The cell has 168 sites, on r²SCAN's lattice, with one mean-value k-point and smooth cutoffs centred on 480 eV (HSE06 and HISS) and 570 eV (DD-r²SCAN and r²SCAN). Each charge's start came from a search of many sites, shapes and spins in r²SCAN and HSE06. HSE06 relaxed those starts. To find two states that a downhill path joins, one charge's structure is then given the other charge and relaxed. Each method relaxed both states at those spins, and followed each along the line through the minima, with closed shells kept unpolarised. Lower electronic states were searched for at both minima's structures, and not at the other points. The points take a looser SCF tolerance than the default, which moved a test's energy by under 0.2 meV. Where the carrier leaves its orbital on the defect, the difference of the two curves is extended as a straight line. Levels have Kumagai and Oba's correction (Phys. Rev. B 89, 195205), and count from that method's own band edges. The ions beyond the cell are added, as a second vibration that a point charge displaces, to the relaxation energies, Huang–Rhys factors, light, barriers and cross-sections. Cross-sections follow Alkauskas, Yan and Van de Walle (Phys. Rev. B 90, 075202), on each method's anharmonic curves. All take HSE06's electron–phonon coupling with the bands within 26 meV of the edge, uncorrected for the cell's charge, and a point charge's Sommerfeld factor at HSE06's harmonic mean mass. That analysis is by our own code. There is no spin–orbit coupling, dispersion term, vibrational entropy or narrowing of the gap by vibrations.", "lab_check": {"result": "This kind missed most of the marks that were set before it was compared with measurements. Only its levels passed. The figures are HSE06's, mostly for Si, Ge and GaN, and no gate oxide or silicon nitride was checked.", "levels": "Passed in HSE06 and DD-r²SCAN, and missed in the other two. 55 of 57 were found, and missed by 0.13 eV on average (10% of the gap), and by up to 0.67. DD-r²SCAN's missed by 0.13, HISS's by 0.18 and r²SCAN's by 0.28. Differences within a host missed by 0.14 eV, which is 90% of their mean size, though those over 0.2 eV had the right sign in 93% of pairs. The only three in oxides (Ga₂O₃ and ZnO) were all about 0.4 eV too shallow (34 to 71% of their depth). HSE06's gaps of GaN and AlN are 8% too narrow, and the other hybrids' 5 to 16% too wide. Oxides' gaps may be further off.", "relaxation_energies": "Missed. 20 were too large by 0.17 eV on average (53% of the measured mean), as an offset and not a factor, and the other hybrids' were larger still. In GaN about 0.07 eV of that comes from how the measured ones are defined. Changes within a host were good to 28%, and those over 0.1 eV had the right sign in 96% of pairs. Ten phonon energies were 37% too low, largely as they leave out the ions beyond the cell.", "light": "Missed. All 16 energies were too low, by 0.45 eV on average (17%; DD-r²SCAN's missed by 12% and HISS's by 11%) and by up to 1.3 in ZnO, though changes over 0.2 eV within a host all had the right sign. Ten widths in GaN were within 11% on average, but their order was unreliable.", "cross_sections": "Missed badly. 30 of 44 got a value. The 16 that release under three times their relaxation energy were off by a median factor of 10, and by up to 10⁵. The other 14 were off by a median factor of about 6,000, and by up to 10¹⁰ or more, nearly all too low, as were all 7 at attractive centres.", "barriers": "Missed. The cross-sections' own had a value for only 11, which missed by 0.02 eV on average, or as much as their size. Of the 16 classical barriers on the curves, 8 were under 0.1 eV, and the rest were 0.12 to 2.3 eV. So a high barrier or a small cross-section here doesn't show that the real capture is slow."}, "known_error": "A random sample, of 69 levels of 25 defects, was repeated in HSE06 in a cell about twice as large, at one k-point. In gaps over 2 eV the levels moved by 0.3% of the gap on average, the relaxation energies by 1.5% of their mean and the barriers by 5% of theirs. In narrower gaps those were 1.3%, 7% and 27%, the last mostly in a few cases. Cross-sections typically moved under twofold, but at worst by over 10⁵ (in Ge). By the later, fuller set of those repeats, about one in nine distances between the minima, and one in seven Huang–Rhys factors, moved by 10% or more. Searching 26 crossings in all coordinates changed their barriers by about 20% of their mean, and lowered 5 by over 0.1 eV. In a small cell, VASP's HSE06 repeated 172 sums of the two relaxation energies to 0.3% of their mean in the wider gaps, and to 0.5% in the narrower. In one more it ended in another electronic state, and was 55% higher. A barrier that rests on an extended curve is rough. Searching 47 defects again, with three times the random moves, found a state that was over 0.1 eV lower at 5 of their 154 stable charges (3%), all in oxides.", "definitions": "Q is the mass-weighted distance along the straight line from the higher charge's minimum (x = 0) to the lower's (x = 1). A charge's relaxation energy is its energy at the other's structure above its own minimum. Its phonon energy is from the cell's curvature along Q about that minimum, and its Huang–Rhys factor counts the phonons in its relaxation. A barrier on the curves is the least classical energy at which the two states meet, with the carrier at its band's edge. Tunnelling or a crossing off the line can make a real activation energy far lower, and a repulsive centre's field adds to it. Marcus's is (released − λ)²/4λ, for the mean relaxation energy λ, where the two are within twofold. A capture is inverted if it releases more than the final charge's relaxation energy. Light's energies are vertical ones, between the level and that band's edge. They're given where they lie in the gap and both charges keep the carrier on the defect, and don't show that it glows. A width is at half height, for a Gaussian. It takes one vibration along the line for all those in the cell, and so is narrower than they would give wherever soft and stiff ones both take part. A cross-section is for direct capture by many phonons alone, into one final structure, and is the coefficient over √(3kT/m), with the density-of-states mass. It leaves out capture through excited or hydrogen-like states, other vibrations, Auger capture and light, so a real one can be far larger. The carrier is taken to be in its band, though many oxides trap holes by themselves. A host's atom between the sites, with an empty site beside it, has sometimes just swung aside by about 1 Å, with its bonds whole. A small v is a vacancy.", "notes_with_values_in_HSE06_unless_they_name_another_method": ["Some of these results are doubtful; see the notes after them."], "band_gap_eV": {"HSE06": 5.77, "DD-r²SCAN": 6.95, "HISS": 6.62, "r²SCAN": 4.99}, "level_above_valence_band_eV": {"HSE06": 3.29, "DD-r²SCAN": 4.01, "HISS": 4.13, "r²SCAN": 2.55}, "distance_between_the_minima_u½Å": {"HSE06": 5.84, "DD-r²SCAN": 5.85, "HISS": 5.6, "r²SCAN": 5.76}, "longest_move_of_an_atom_Å": {"HSE06": 0.37, "DD-r²SCAN": 0.37, "HISS": 0.35, "r²SCAN": 0.36}, "part_of_each_relaxation_energy_from_ions_beyond_the_cell_eV": 0.21, "states": [{"charge": 0, "net_spin_μB": 1, "structure_in_HSE06": "One Ir lies between the sites, with 4 N at 2.23 to 2.76 Å and 3 Si at 2.34 to 2.82 Å.", "relaxation_energy_eV": {"HSE06": 1.52, "DD-r²SCAN": 1.63, "HISS": 1.66, "r²SCAN": 1.43}, "phonon_energy_meV": {"HSE06": 19, "DD-r²SCAN": 20, "HISS": 20, "r²SCAN": 19}, "Huang_Rhys_factor": {"HSE06": 71.0, "DD-r²SCAN": 74.0, "HISS": 72.0, "r²SCAN": 66.0}}, {"charge": -1, "net_spin_μB": 0, "structure_in_HSE06": "One Ir lies between the sites, with 2 N at 2.13 to 2.25 Å and 4 Si at 2.28 to 2.73 Å.", "relaxation_energy_eV": {"HSE06": 1.4, "DD-r²SCAN": 1.44, "HISS": 1.4, "r²SCAN": 1.38}, "phonon_energy_meV": {"HSE06": 21, "DD-r²SCAN": 22, "HISS": 21, "r²SCAN": 22}, "Huang_Rhys_factor": {"HSE06": 57.0, "DD-r²SCAN": 58.0, "HISS": 58.0, "r²SCAN": 55.0}}], "electron_capture": {"reaction": "Ir_i(0) + e⁻ → Ir_i(-1)", "centre": "neutral", "energy_released_eV": {"HSE06": 2.48, "DD-r²SCAN": 2.94, "HISS": 2.5, "r²SCAN": 2.44}, "barrier_on_the_curves_eV": {"HSE06": 0.52, "DD-r²SCAN": 1.12, "HISS": 0.47, "r²SCAN": 0.5}, "Marcus's_barrier_eV": {"HSE06": 0.18, "DD-r²SCAN": 0.32, "HISS": 0.15, "r²SCAN": 0.19}, "emitted_light_eV": {"HSE06": 1.08, "DD-r²SCAN": 1.51, "HISS": 1.1, "r²SCAN": 1.05}, "its_width_at_0_K_eV": {"HSE06": 0.47, "DD-r²SCAN": 0.47, "HISS": 0.48, "r²SCAN": 0.46}, "absorbed_light_that_frees_the_carrier_eV": {"HSE06": 4.0, "DD-r²SCAN": 4.58, "HISS": 4.15, "r²SCAN": 3.87}, "direct_multiphonon_cross_section_at_300_K_cm²": {"HSE06": 9.7e-19, "DD-r²SCAN": 4.4e-21, "HISS": 1e-18, "r²SCAN": 1.2e-18}, "its_range_among_the_hybrids_in_decades": 2.4, "in_HSE06": {"coupling_eV_per_u½Å": 0.033, "coupling_taken_at": "Ir_i(0)", "Sommerfeld_factor_at_300_K": 1.0, "coefficient_at_300_K_cm³_per_s": 1.3e-11, "cross_section_cm²": {"150 K": 3e-19, "450 K": 2.5e-18}, "its_activation_energy_near_300_K_eV": 0.06}}, "hole_capture": {"reaction": "Ir_i(-1) + h⁺ → Ir_i(0)", "centre": "attractive", "energy_released_eV": {"HSE06": 3.29, "DD-r²SCAN": 4.01, "HISS": 4.13, "r²SCAN": 2.55}, "barrier_rests_on_an_extended_curve_in": "HSE06, DD-r²SCAN, HISS and r²SCAN", "barrier_on_the_curves_eV": {"HSE06": 0.75, "DD-r²SCAN": 1.49, "HISS": 1.4, "r²SCAN": 0.32}, "Marcus's_barrier_eV": {"HSE06": 0.57, "DD-r²SCAN": 0.99, "HISS": 1.11, "r²SCAN": 0.23}, "emitted_light_eV": {"HSE06": 1.76, "DD-r²SCAN": 2.37, "HISS": 2.47, "r²SCAN": 1.12}, "its_width_at_0_K_eV": {"DD-r²SCAN": 0.52}, "absorbed_light_that_frees_the_carrier_eV": {"HSE06": 4.68, "DD-r²SCAN": 5.45, "HISS": 5.53, "r²SCAN": 3.94}, "doubts_on_the_cross_section": "An attractive centre often captures much faster through its hydrogen-like states.", "direct_multiphonon_cross_section_at_300_K_cm²": {"HSE06": 4.7e-20, "DD-r²SCAN": 3e-24, "HISS": 1.9e-24, "r²SCAN": 6.2e-17}, "its_range_among_the_hybrids_in_decades": 4.4, "in_HSE06": {"coupling_eV_per_u½Å": 0.0057, "coupling_taken_at": "Ir_i(0)", "Sommerfeld_factor_at_300_K": 21.0, "coefficient_at_300_K_cm³_per_s": 5.4e-13, "cross_section_cm²": {"150 K": 1.2e-20, "450 K": 2e-19}, "its_activation_energy_near_300_K_eV": 0.08}}, "agreement_between_methods": {"the_level_lies": {"in the gap's upper half": "HSE06, DD-r²SCAN, HISS and r²SCAN"}, "the_lower_barrier_on_the_curves_is": {"the electron's": "HSE06, DD-r²SCAN and HISS", "the hole's": "r²SCAN"}, "the_electron's_capture_is": {"inverted": "HSE06, DD-r²SCAN, HISS and r²SCAN"}, "the_hole's_capture_is": {"inverted": "HSE06, DD-r²SCAN, HISS and r²SCAN"}, "range_of_λ_among_the_hybrids_as_percent_of_its_mean": 5}, "atoms_in_HSE06": {"orbital_that_takes_the_carrier": "By Löwdin's projections at x = 0.5 and one k-point, which can make like atoms differ, it has 74% on Ir1 (mostly d) and 13% on N3 (mostly p), and 1% on the half of the atoms that is furthest from the defect.", "bonds_and_near_distances_that_change_most_Å_from_0_to_-1": ["Si2–Ir1 2.970 → 2.464", "N3–Ir1 2.429 → 2.774", "Si1–Ir1 2.694 → 2.463", "N1–Ir1 2.227 → 2.131", "Si1–N5 1.725 → 1.789", "Si2–N6 1.731 → 1.788"], "columns": "atom | place at x = 0, in Å from the defect's middle | move to x = 1, in Å | moments at x = 0 and 1, in μB | Bader charges likewise", "nearest_atoms": ["Ir1 | 0.00 0.00 0.00 | -0.25 0.04 -0.27 | 0.77 0.00 | -0.21 -0.84", "N1 | -2.20 -0.16 -0.28 | -0.15 -0.12 0.02 | 0.00 0.00 | -2.31 -2.25", "N2 | 1.56 1.59 -0.28 | -0.09 -0.09 0.02 | 0.00 0.00 | -2.28 -2.27", "N3 | -0.91 1.90 1.21 | -0.10 0.29 0.11 | 0.11 0.00 | -2.30 -2.35", "Si1 | -2.27 0.80 1.21 | 0.17 0.00 -0.03 | 0.01 0.00 | 3.17 3.10", "N4 | -0.98 2.01 -1.83 | -0.04 0.17 -0.03 | 0.00 0.00 | -2.38 -2.35", "Si2 | -2.24 0.83 -1.76 | 0.14 -0.03 0.06 | 0.00 0.00 | 3.18 3.10", "N5 | -3.65 1.84 1.17 | 0.07 -0.04 0.01 | 0.00 0.00 | -2.39 -2.37", "N6 | -3.65 1.84 -1.73 | 0.07 -0.04 0.02 | 0.00 0.00 | -2.39 -2.37"]}, "curves_in_HSE06": {"columns": "x | Q in u½Å | the cell's energy in eV above its own minimum, of Ir_i(0) | of Ir_i(-1). Brackets mark a point that the curve leaves out, as one charge's electrons are changing their state there or before it, and a dash one that wasn't obtained.", "points": ["-1.26 | -7.34 | 2.618 | (4.681)", "-0.93 | -5.46 | 1.409 | 3.498", "-0.62 | -3.63 | 0.609 | 2.596", "-0.31 | -1.84 | 0.152 | 1.855", "0.00 | 0.00 | 0.000 | 1.192", "0.25 | 1.46 | 0.090 | 0.736", "0.50 | 2.92 | 0.349 | 0.364", "0.75 | 4.38 | 0.767 | 0.102", "1.00 | 5.84 | (1.315) | 0.000", "1.30 | 7.61 | (2.005) | 0.199", "1.51 | 8.83 | – | 0.639", "1.72 | 10.06 | – | 1.443", "1.92 | 11.24 | – | 2.649"]}, "repeats": {"HSE06_in_84_sites_at_one_k_point": {"level_above_valence_band_eV": 3.28, "distance_u½Å": 5.51, "relaxation_energies_eV": [1.5, 1.38], "barriers_eV": {"electron": 0.5}}, "HSE06_in_336_sites_at_one_k_point": {"level_above_valence_band_eV": 3.29, "distance_u½Å": 6.03, "relaxation_energies_eV": [1.52, 1.4], "barriers_eV": {"electron": 0.54}, "cross_sections_at_300_K_cm²": {"electron": 6.5e-19, "hole": 1.5e-20}}}, "host_crystal": {"primitive_cell_Å": ["0.0000 0.0000 -2.9061", "3.8027 -6.5865 0.0000", "-7.6055 0.0000 0.0000"], "supercell_matrix": [[0, 2, 1], [0, 1, -1], [-4, -1, 0]], "nearest_image_Å": 13.2, "means_over_directions_in_r²SCAN": {"optical_permittivity": 4.02, "static_permittivity": 7.75, "mean_longitudinal_optical_phonon_meV": 130}, "masses_of_one_band_and_valley_in_HSE06": {"electron": {"density_of_states": 0.71, "harmonic_mean": 0.47}, "hole": {"density_of_states": 1.0, "harmonic_mean": 0.96}}}, "notes_on_the_results": {"notes_with_values_in_HSE06_unless_they_name_another_method": ["In HSE06, HISS and r²SCAN the carrier changes its orbital on the defect between the minima. The curves keep to one orbital, so barriers beyond that change are less sure."]}, "run_times": ["HSE06 relaxation and search for lower electronic states in our DFT code, 3 runs (169 atoms): 20 to 27 s each on one H200.", "HSE06 in our DFT code: both charges' relaxations, the points of both curves, and the searches for lower electronic states, 3 runs (85 to 337 atoms): 63 to 399 s each on one H200.", "HSE06 relaxation of the perfect supercell, and band edges in the primitive cell, in our DFT code, 3 runs (84 to 336 atoms): 14 to 27 s each on one H200.", "HSE06 electron–phonon couplings with the band edges in our DFT code (169 atoms): 94 s on one H200.", "DD-r²SCAN in our DFT code: both charges' relaxations, the points of both curves, and the searches for lower electronic states (169 atoms): 190 s on one H200.", "DD-r²SCAN relaxation of the perfect supercell, and band edges in the primitive cell, in our DFT code (168 atoms): 15 s on one H200.", "HISS in our DFT code: both charges' relaxations, the points of both curves, and the searches for lower electronic states (169 atoms): 243 s on one H200.", "HISS relaxation of the perfect supercell, and band edges in the primitive cell, in our DFT code (168 atoms): 37 s on one H200.", "r²SCAN in our DFT code: both charges' relaxations, the points of both curves, and the searches for lower electronic states (169 atoms): 729 s on 32 vCPUs (AMD EPYC).", "r²SCAN relaxation of the perfect supercell, and band edges in the primitive cell, in our DFT code (168 atoms): 10 s on 32 vCPUs (AMD EPYC).", "HSE06 electron–phonon couplings with the band edges in our DFT code (337 atoms): 357 s on one H100.", "two points in the RPA on HSE06's orbitals in our DFT code, in the small cell, 2 runs (85 atoms): 109 to 177 s each on one H200."]}